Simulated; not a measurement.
{"formula": "AgInSe2", "space_group": "I-42d", "property": "point defect", "of": {"defect": "Ag on In's site"}, "method": {"name": "DD-RSH-CAM supercell at one k-point, with the atoms held where r²SCAN+rVV10 left them after a search in PBEsol, and corrected for its size", "program": "VASP 6.6.1, with our DFT code for the band gap and the permittivities, and pydefect 0.10.1 for the correction", "known_error": "This sort of defect wasn't checked systematically, but donors' levels deeper than 0.1 eV were 0.4 eV from measured ones on average, and anion vacancies' 0.2 eV."}, "notes": ["Those differ slightly, which adds to the error of any difference between the runs, and can by itself fail a check.", "Where Ag has a partly filled d or f shell, its levels are less sure, since its structures and spins are r²SCAN's, and a hybrid too can misplace such a shell.", "Each charge's spin was chosen in PBEsol, at a k-point that splits degenerate levels, so a higher one may be the true one. Only the nearest neighbours are listed, so longer bonds may be left out.", "The remaining notes are on the crystal's structure and ground state.", "r²SCAN+rVV10 puts Cu's and Ag's filled d levels too high, so such a compound's gap is typically 0.6 to 1.1 eV too narrow, and can close."], "caution": "Some of these results are doubtful; see the notes after them.", "structure": {"cell": {"a": 6.117, "c": 11.803}, "sites": [["Ag", "4a", 0, 0, 0], ["In", "4b", 0, 0, 0.5], ["Se", "8d", 0.2555, 0.25, 0.125]], "relaxed_in": "r²SCAN+rVV10", "starting_structure": "a measured one from the Crystallography Open Database"}, "values": {"host_band_gap_eV": 1.3, "stable_charges": [0, -1, -2], "transition_levels": [{"charges": "0/-1", "above_valence_band_eV": null, "below_conduction_band_eV": null}, {"charges": "-1/-2", "above_valence_band_eV": 0.93, "below_conduction_band_eV": 0.38}]}, "ground_state": {"method": "r²SCAN+rVV10", "program": "our DFT code", "energy_above_hull_meV_per_atom": 0, "magnetic_order": "none"}, "notes_on_the_results": {"notes": ["Charges from +2 to −4 were calculated, in a supercell of 48 atoms whose images lie 11.3 Å apart. There, at one mean-value k-point, away from Γ, VASP relaxed 18 defect structures with PBEsol, and then, with r²SCAN+rVV10, the best at each charge that the defect held. A relaxation stops, often at its first step in the second functional, once it is predicted to gain under 4 meV more in the first or 8 meV in the second, and that gain is counted. One that runs out of steps may have up to 50 meV left. The size correction (after Kumagai and Oba) uses a static permittivity of 10.5 to 11.1 by axis, from our DFT code's perturbation theory with r²SCAN. That functional gives this crystal a direct gap of only 0.41 eV, so the permittivity is a rough one, from a coarse k-mesh that avoids the points of high symmetry.", "VASP then ran DD-RSH-CAM on five of the defect's structures and on the perfect cell, with the atoms held. Those are the states that were stable in r²SCAN or might become so, and the hybrid hasn't tested any other charge. The valence-band top is the perfect cell's highest level, moved by r²SCAN's step from its k-point to the true top, and the gap of 1.3 eV is DD-RSH-CAM's by our DFT code. DD-RSH-CAM's share of exact exchange falls from 100% at short range to 12% at long range, which is the inverse of the crystal's electronic permittivity, and is half way between at 0.4 Å.", "A carrier that is widely spread in r²SCAN isn't shown to be localised in the hybrid. In so small a cell its exchange with itself and the size correction then make its level too deep, so that isn't settled. In our tests such acceptors came out 0.15 to 0.35 eV deeper than measured.", "As the Fermi level rises through the gap, the defect's charge goes from 0 to −1, then −2. (0/−1) isn't settled, and came out 0.45 eV above the valence-band top and 0.85 eV below the conduction-band bottom. (−1/−2) lies 0.93 eV above the valence-band top and 0.38 eV below the conduction-band bottom. No positive state was found to be stable in the gap (though the crossing (+1/0) lies only 0.03 eV inside the valence band).", "Counting from the valence-band top, the study from r²SCAN+rVV10's energies, in HSE06's gap of 0.9 eV, has (0/−1) at 0.19 eV. That puts (0/−1) 0.74 eV below HSE06's conduction-band bottom. Not all of that study's levels are settled.", "At a charge of −2, it has 4 Se at 2.60 Å, where In had 4 Se at 2.60 Å. At a charge of −1, with one unpaired electron and 50% of the atoms' spin on two Se and one Ag, it has 4 Se at 2.59 Å, where In had 4 Se at 2.60 Å. At a charge of 0, with two unpaired electrons and 54% of the atoms' spin on four Se and one Ag, it has 4 Se at 2.59 Å, where In had 4 Se at 2.60 Å."]}, "run_times": {"this_property": ["Our DFT code, r²SCAN DFPT permittivity and Born charges with their ground state (8 atoms, 200 k-points, further k-points of its own for the field's response): 52 s on 16 vCPUs (AMD EPYC).", "Our DFT code, RPA@r²SCAN dielectric matrix at one q-point with its ground state (8 atoms, 4 k-points, 921 empty bands, 150 eV screening cutoff): 22 s on 16 vCPUs (AMD EPYC).", "Our DFT code, DD-RSH-CAM single point (8 atoms, 75 k-points): 71 s on 16 vCPUs (AMD EPYC).", "Our DFT code, r²SCAN single point, 2 runs (8 atoms): 8 s (75 k-points) and 14 s (200 k-points) on 4 vCPUs.", "Our DFT code, r²SCAN single point with band energies, 3 runs (8 atoms, 5×5×5 k-mesh): from 10 s (bands at 3 k-points) to 20 s (bands at 70 k-points) on 4 vCPUs (AMD EPYC), summing to 40 s.", "Our DFT code, HSE06 single point, 2 runs (8 atoms, 75 k-points): 35 to 37 s each on 16 vCPUs (AMD EPYC).", "Our DFT code, r²SCAN DFPT permittivity and Born charges with their ground state (8 atoms, 75 k-points): 2.3 min on 16 vCPUs (AMD EPYC).", "Our DFT code, r²SCAN DFPT Γ-point phonons with their ground state (8 atoms, 75 k-points): 11 min on 16 vCPUs (AMD EPYC).", "pydefect, finite-size charge corrections, 27 runs: 2 to 4 s each on 4 vCPUs, summing to 68 s.", "Its runs, timed or not, include those on the perfect crystal, and the semilocal search for the defect's structures."]}}